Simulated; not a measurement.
{"step": "NbF5* + SiI3* → NbF4* + SiFI3*", "face": "NbSi₂(10-12)", "about": "Part of a network of reactions for the thermal atomic layer deposition of NbSi2 on itself. The slab was cut from the crystal at rev-vdW-DF2's lattice (a = 4.810, c = 6.607 Å), and is 7.6 Å thick, with its lowest 52% of atoms held and Si outermost. In rev-vdW-DF2 it had the lowest surface energy, by only 1 to 3%, of 24 endings of 6 low-index faces that aren't polar, each in its smallest cell, at chemical potentials midway between those of the film's equilibria with its two neighbouring solids. In rev-vdW-DF2's tests of this slab with Cl, CO and an adatom, a finer k-mesh than the energies' moved an energy of adsorption by up to 0.006 eV (0.5%), a wider cell (where the site was the same) by 0.01 eV (1.0%), and more held layers by 0.03 eV (2.5%), where the percentages are of those energies' mean size.", "method": "Plane-wave PAW DFT in our DFT code. rev-vdW-DF2 made the structures and vibrations, from starts that learned potentials proposed, and r²SCAN+rVV10, optB88-vdW and RPBE are single points on those structures. optB88-vdW is close kin to rev-vdW-DF2, so their agreement shows little, and RPBE has no dispersion, so it binds large fragments too weakly. A star marks what is adsorbed. Each fragment is alone in its cell on a clean face, where a film that grows is crowded and rough. Energies are electronic, with no zero-point energy unless they say so. The slab is Nb36Si80, with its lowest 60 atoms held, in a cell of 2.05 nm² by 25 Å, with a dipole correction. Its k-mesh is 2×2 shifted for structures and 2×2 shifted for energies, which are extrapolated from a Gaussian smearing of 0.2 eV. Each energy had a search for lower electronic states. rev-vdW-DF2's also tested for a magnet, and the other methods have spin only where it found one. Wavenumbers are with the slab held still, so by the reduced mass the stretch of a bond to one of its atoms is too low, by up to about half where that atom is much the lighter. Reactants and products are each at their lowest found, and apart, from runs that aren't among those timed here. For a metal complex that any cycle doses, a whole silane, H2, O2, O3 and N2O, that is only among the forms in which it lands from the gas. Atoms count as bonded within 1.22 times the sum of their covalent radii plus 0.1 Å, and hollows of different stacking aren't told apart.", "search": "The learned potential PET-MAD began 18 scans and 40 guesses with the bonds half made, and refined the lowest, which it also tried at 24 other places. Another learned potential climbed from 32 copies of the lowest tops. DFT tried 2 of the lowest paths, and a lower one may exist. Moves between sites and conformers are taken to be faster than the step. One calculator jumped between all these structures, which is the likely cause of any warning on its trajectory's energy.", "known_errors": ["Against 15 barriers of small molecules on Ru, Rh, Ir and NiAl, derived from measurements (three are those of functionals that match molecular beams, one of them RPBE), the mean absolute error was 0.41 eV (46% of the mean size) in rev-vdW-DF2, 0.50 (55%) in r²SCAN+rVV10, 0.35 (39%) in optB88-vdW and 0.16 (18%) in RPBE. On average rev-vdW-DF2 put the 7 from the gas 0.56 eV (77%) too low, the 5 splittings on the surface 0.29 eV (31%) too low and the 3 recombinations 0.28 eV (22%) too high. In rev-vdW-DF2, 29 differences between them of over 0.2 eV (0.87 on average) were 58% off, and 86% had the right sign. So rev-vdW-DF2 missed our pass mark (0.2 eV and 25%, with differences under 50% off and 85% right in sign). RPBE met it. Trends between faces are barely tested. No measured case had a halogen, a precursor or a large ligand, or was on Mo or a silicide.", "In all 26 whole reactions that were checked against tabulated enthalpies (of metal halides, carbonyls and RuO₄), all four methods put the way from the gaseous precursor to the film too far uphill, by a mean 1.6 to 1.9 eV a molecule (47% to 57% of the mean size). Their spread doesn't show this error, and how it's shared among the steps is unknown.", "A random 162 steps were searched again on PET-MAD alone, about three times as hard and from another seed. In rev-vdW-DF2 its top was over 0.1 eV lower (about 14% of a typical barrier) in 24, and that much higher in 11. Only 10 of the lower ones were converged saddles that lead to the products, and those were at most 0.5 eV lower.", "As a test of the program alone, VASP made r²SCAN+rVV10 single points on the same structures for 1099 steps of smaller fragments without spin. Its barriers differed from our DFT code's by a mean 0.004 eV (0.6% of their mean size), and by at most 0.03."], "outcome": "The top is a saddle that was converged on DFT's forces, with a negative curvature along its mode. DFT relaxations from its two sides gave the structures before and after it. Those could stop at 0.05 eV/Å, so either may be a shelf and no true minimum.", "top_above_the_reactants_eV": {"rev-vdW-DF2": 0.43, "r²SCAN+rVV10": 0.34, "optB88-vdW": 0.46, "RPBE": 0.83, "range": "0.49 eV, 95% of their mean size (0.12 eV without RPBE)"}, "reaction_energy_eV": {"rev-vdW-DF2": 0.21, "r²SCAN+rVV10": 0.22, "optB88-vdW": 0.15, "RPBE": -0.46, "range": "0.68 eV, 262% of their mean size (0.07 eV without RPBE)", "signs": "differ, but only by RPBE's"}, "rates": {"about": "By transition-state theory, at kT/h over the highest in free energy of the top and the two sides, with no tunnelling, diffusion or count of equivalent paths. Where two fragments meet, a constant is per site, and is to be multiplied by both coverages. The adsorbate's atoms vibrate harmonically on a rigid slab, with imaginary modes and those under 50 cm⁻¹ raised to that, which understates the entropy of what is loosely bound.", "°C": [200, 300, 400], "forward": {"rev-vdW-DF2_zero_point_change_to_the_top_eV": 0.0, "rev-vdW-DF2_prefactor_over_the_top_at_300_°C_per_s": "6.1e+11", "log10_rate_constant_per_s": {"rev-vdW-DF2": [7.2, 8.0, 8.5], "r²SCAN+rVV10": [8.2, 8.8, 9.2], "optB88-vdW": [6.8, 7.7, 8.3], "RPBE": [3.0, 4.5, 5.6], "range": [5.2, 4.3, 3.6], "range_without_RPBE": [1.4, 1.1, 0.9]}}, "backward": {"rev-vdW-DF2_zero_point_change_to_the_top_eV": -0.03, "rev-vdW-DF2_prefactor_over_the_top_at_300_°C_per_s": "1.2e+11", "log10_rate_constant_per_s": {"rev-vdW-DF2": [9.0, 9.4, 9.6], "r²SCAN+rVV10": [10.2, 10.3, 10.5], "optB88-vdW": [8.1, 8.6, 9.0], "RPBE": [-2.3, 0.1, 1.7], "range": [12.5, 10.2, 8.8], "range_without_RPBE": [2.1, 1.7, 1.5]}}}, "in_rev-vdW-DF2": {"apart": {"NbF5*": "Nb to 2 Nb and 3 Si; F to 1 Si (×3); F to 1 Nb", "SiI3*": "I to 1 Nb and 1 Si; Si to 1 Nb", "NbF4*": "Nb to 1 Nb and 2 Si; F to 1 Si", "SiFI3*": "I to 1 Nb"}, "along_the_path": {"before": {"eV_against_the_top_on_the_structures_mesh": -0.11, "parting_Nb1–F3_Å": 2.15, "forming_F3–Si8_Å": 3.0, "bonded": "Nb to 3 Nb and 3 Si; F to 1 Nb (×3); F to 1 Si; Si to 1 Si; I to 1 Nb and 1 Si; I to 1 Nb"}, "top": {"eV_against_the_top_on_the_structures_mesh": 0.0, "parting_Nb1–F3_Å": 2.4, "forming_F3–Si8_Å": 2.25, "bonded": "Nb to 3 Nb and 3 Si; F to 1 Nb (×3); F to 1 Si; Si to 1 Si; I to 1 Nb and 1 Si; I to 1 Nb"}, "after": {"eV_against_the_top_on_the_structures_mesh": -0.64, "parting_Nb1–F3_Å": 3.41, "forming_F3–Si8_Å": 1.61, "bonded": "Nb to 3 Nb and 3 Si; F to 1 Nb (×2); F to 1 Si; Si to 1 Si; I to 1 Nb and 1 Si (×2)"}}, "at_the_top": {"bonds_to_the_slab_Å": {"Nb1–Si(s)": [2.55, 2.55, 2.95], "Nb1–Nb(s)": [3.16, 3.18, 3.29], "F3–Nb(s)": [2.26], "F4–Nb(s)": [2.16], "F5–Si(s)": [1.75], "F6–Nb(s)": [2.19], "Si8–Si(s)": [2.37], "I9–Si(s)": [2.75], "I9–Nb(s)": [2.99], "I10–Nb(s)": [3.01]}, "own_bonds_Å": {"Nb1–F2": 1.9, "Nb1–F3": 2.4, "Nb1–F4": 2.05, "Nb1–F5": 2.24, "Nb1–F6": 2.08, "F3–Si8": 2.25, "I7–Si8": 2.46, "Si8–I9": 2.77, "Si8–I10": 2.73}, "bader_charge_e": -1.79, "bader_charges_e": {"Nb1": 1.97, "F2": -0.62, "F3": -0.78, "F4": -0.71, "F5": -0.82, "F6": -0.7, "I7": -0.35, "Si8": 0.83, "I9": -0.25, "I10": -0.36}, "work_function_eV": {"clean": 4.98, "with_it": 4.97}, "d_band_centre_of_the_bonded_atoms_when_clean_eV": 0.62, "largest_move_of_a_slab_atom_Å": 0.72, "wavenumbers_cm-1": "176i 18 36 39 60 69 71 83 90 95 103 110 150 158 166 175 199 210 233 258 263 278 314 319 348 386 400 434 470 614", "structure_Å": "Nb1 0.00 0.00 1.00; F2 -0.41 0.21 2.84; F3 -2.03 -1.28 1.14; F4 0.63 1.95 0.97; F5 0.41 -2.09 1.70; F6 2.04 -0.10 1.39; I7 -4.00 -1.27 3.83; Si8 -3.74 -2.60 1.77; I9 -1.73 -4.49 1.98; I10 -5.84 -4.34 1.78; Si(s) 0.38 -0.20 -1.92; Nb(s) -1.94 -1.37 -1.12; Nb(s) 1.24 2.22 -1.08; Nb(s) 2.61 -0.67 -0.64; Si(s) -1.84 1.22 -0.29; Si(s) 0.44 -2.28 -0.04; Si(s) -4.31 -2.40 -0.52; Nb(s) -0.62 -4.39 -0.80; Si(s) -2.94 -5.62 -0.22; Nb(s) -5.27 -4.92 -1.11"}}, "notes": ["SiFI3* is taken as it lands from the gas, with no full bond from its Si to the slab. A form with one may be much lower, and may be the one in which it lands on another face.", "Whatever has over nine atoms other than H is in a wider cell than the rest. Each energy is taken against its own cell's clean slab.", "Past the top further bonds part, to give NbF4* + SiFI2* + I*, so the path doesn't end at the equation's products, and any backward rate follows only from detailed balance."], "run_times": ["a search for a fragment's poses with the learned potential PET-MAD (122 atoms): 1,311 s on 16 vCPUs (AMD EPYC).", "a search for a step's saddles with the learned potential PET-MAD (126 atoms): 2,450 s on 16 vCPUs (AMD EPYC).", "rev-vdW-DF2 search for a saddle and its ends in our DFT code, with the learned potential PET-MAD choosing the steps, 2 runs (126 atoms): 704 to 1,343 s each on 16 vCPUs (AMD EPYC).", "rev-vdW-DF2 relaxation of a slab in our DFT code (116 atoms): 73 s on 16 vCPUs (AMD EPYC).", "rev-vdW-DF2 single point on a slab in our DFT code, with a search for lower electronic states, 3 runs (116 to 126 atoms): 48 to 903 s each on 16 vCPUs (AMD EPYC, Intel Xeon).", "r²SCAN+rVV10 single point on a slab in our DFT code, with a search for lower electronic states, 2 runs (116 to 126 atoms): 146 to 156 s each on 16 vCPUs (AMD EPYC).", "optB88-vdW single point on a slab in our DFT code, with a search for lower electronic states, 2 runs (116 to 126 atoms): 54 to 140 s each on 16 vCPUs (AMD EPYC, Intel Xeon).", "RPBE single point on a slab in our DFT code, with a search for lower electronic states, 2 runs (116 to 126 atoms): 42 s each on 16 vCPUs (AMD EPYC).", "searches for saddles and their ends with a learned potential, and not DFT (126 atoms): 35 s on one shared H100.", "rev-vdW-DF2 force constants of an adsorbate by finite differences in our DFT code, 2 runs (126 atoms): 694 to 1,005 s each on 16 vCPUs (AMD EPYC, Intel Xeon)."]}